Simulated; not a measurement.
{"series": "Reduction of Cu(III) with 1 × L, at a net charge of +2, to Cu(II), with no proton", "what_changes": "the ligand L", "about": "These values are gathered from the members' own records, and the series may have further members that aren't given here. A pair of members is compared in the methods that have both. The methods disagree on it if two put it in opposite orders, each by more than any stated margin, and it's otherwise too close to tell if one is within that margin. Signs are counted likewise. A percentage is null where the mean size is within the margin. Agreement between methods doesn't show that they're right.", "quantities": [{"quantity": "standard potential against the hydrogen electrode, in V, with no outer waters", "methods_and_checks": ["Single points in def2-TZVPD and SMD water, with any CCSD(T) in a local approximation (DLPNO) and near its basis limit, on B3LYP-D4's structures and vibrations of the lowest forms that a learned potential proposed, at 25 °C. Each species' form was chosen by ωB97M-V, allowing for outer waters, and so needn't be its lowest without them, or in another method. Against 76 potentials that were measured, or follow from measured constants, ωB97M-V's values with no outer waters were 0.47 V off on average (83% of their mean size), with a mean error of +0.43. The other methods' average misses were: PBE0-D3(BJ) 0.36, r²SCAN-D4 0.27, LC-ωPBE-D3(BJ) 0.44, CCSD(T) 0.29 (on 12). Between like-charged cases that differ only in the ion or the ligand, the 104 changes were off by 29% of their measured mean size, and 99% of the 83 of 0.2 V or more had the right sign. Within one oxidation state, the 46 changes were off by 18% of their measured mean size, and 100% of the 35 of 0.2 V or more had the right sign. The check of ωB97M-V, whose marks were 0.3 V, 50% and 85%, was missed."], "members": [{"member": "fluoride", "note": "[CuF(H₂O)₅]²⁺ + e⁻ ⇌ [CuF(H₂O)₅]⁺. Its record lists a doubt.", "ωB97M-V": 3.39, "PBE0-D3(BJ)": 3.03, "r²SCAN-D4": 2.28, "LC-ωPBE-D3(BJ)": 3.21}, {"member": "peroxide", "note": "[Cu(HO₂)(H₂O)₅]²⁺ + e⁻ ⇌ [Cu(HO₂)(H₂O)₄]⁺ + H₂O. For [Cu(HO₂)(H₂O)₅]²⁺: Its HO₂ has a spin population of 1.0 in ωB97M-V, and so is largely a radical. The centre's oxidation state is only formal. Its record lists a doubt.", "ωB97M-V": 1.53, "PBE0-D3(BJ)": 1.35, "r²SCAN-D4": 1.52, "LC-ωPBE-D3(BJ)": 1.36}], "agreement": {"margin": 0.05, "all methods": {"on_each_member's_sign": {"agree": 2, "disagree": 0}, "on_each_pair's_order": {"agree": 1, "disagree": 0}}, "PBE0-D3(BJ) against ωB97M-V": {"on_each_member's_sign": {"agree": 2, "disagree": 0}, "on_each_pair's_order": {"agree": 1, "disagree": 0}, "mean_difference": -0.27, "mean_absolute_difference_as_percent_of_the_mean_size": 11.0, "mean_absolute_difference_in_changes_between_members_as_percent_of_their_mean_size": 9.7}, "r²SCAN-D4 against ωB97M-V": {"on_each_member's_sign": {"agree": 2, "disagree": 0}, "on_each_pair's_order": {"agree": 1, "disagree": 0}, "mean_difference": -0.56, "mean_absolute_difference_as_percent_of_the_mean_size": 22.8, "mean_absolute_difference_in_changes_between_members_as_percent_of_their_mean_size": 59.1}, "LC-ωPBE-D3(BJ) against ωB97M-V": {"on_each_member's_sign": {"agree": 2, "disagree": 0}, "on_each_pair's_order": {"agree": 1, "disagree": 0}, "mean_difference": -0.175, "mean_absolute_difference_as_percent_of_the_mean_size": 7.1, "mean_absolute_difference_in_changes_between_members_as_percent_of_their_mean_size": 0.5}}}]}